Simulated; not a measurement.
{"formula": "K2AuP", "space_group": "Cmcm", "property": "Seebeck coefficient against doping and temperature", "of": {"carriers": "electrons"}, "method": {"name": "Boltzmann equation at a constant relaxation time, on r²SCAN's bands with spin–orbit coupling and without rVV10", "program": "The DFT code and BoltzTraP2 26.3.1", "known_error": "In our only tests with gaps over 1 eV in r²SCAN, on three oxides and TiCoSb, whose gaps reach 2.2 eV, it fell short of all 14 measured coefficients, typically by a third."}, "notes": ["BoltzTraP2 interpolated the bands from 319 k-points that symmetry leaves distinct, and misses further points near the edges by about 1 meV.", "Each mass is that of one parabolic band with as many electrons and the same conductivity or Seebeck coefficient. Those are of the electrons alone, and count the undoped crystal's own among them.", "While one sign of carrier conducts, the coefficient depends on how the relaxation time changes with energy, and not on its length. The second set of values has scattering in proportion to the density of states, which in doped crystals missed measurements by more, nearly always falling short, and sometimes had the wrong sign.", "Doping only moves the Fermi level in the static crystal's bands, which is crude at 10²¹ per cm³. Phonon drag and polarons are left out, and whether the crystal can be so doped or so heated isn't calculated.", "The remaining notes are on the crystal's structure and ground state.", "The gap in r²SCAN+rVV10 is typically 20 to 30% too narrow, by our tests."], "caution": "Some of these results are doubtful; see the notes after them.", "structure": {"cell": {"a": 9.68, "b": 7.396, "c": 6.086}, "sites": [["K", "8g", 0.1716, 0.3541, 0.25], ["Au", "4a", 0, 0, 0], ["P", "4c", 0, 0.7485, 0.25]], "relaxed_in": "r²SCAN+rVV10", "starting_structure": "a measured one from the Crystallography Open Database"}, "values": {"net_doping_per_cm3": [1e+18, 1e+19, 1e+20, 1e+21], "seebeck_coefficient_microvolt_per_K": {"300 K": [-384, -196, -64, -35], "600 K": [-482, -288, -125, -57], "900 K": [-534, -353, -178, -73]}, "seebeck_coefficient_with_scattering_by_density_of_states_microvolt_per_K": {"300 K": [-329, -148, -31, -10], "600 K": [-419, -226, -65, -18], "900 K": [-467, -277, -100, -22]}, "seebeck_coefficient_by_axis_microvolt_per_K": {"a": {"300 K": [-379, -191, -57, 16], "600 K": [-469, -274, -105, 11], "900 K": [-511, -324, -142, -13]}, "b": {"300 K": [-381, -193, -58, 21], "600 K": [-471, -276, -105, 19], "900 K": [-488, -324, -140, -9]}, "c": {"300 K": [-385, -197, -67, -41], "600 K": [-486, -292, -131, -64], "900 K": [-544, -362, -188, -79]}}, "conductivity_over_relaxation_time_1e18_per_ohm_m_s": {"300 K": [0.09, 0.88, 7.8, 51], "600 K": [0.083, 0.82, 7.5, 50], "900 K": [0.081, 0.75, 6.9, 47]}, "conductivity_over_relaxation_time_by_axis_1e18_per_ohm_m_s": {"a": {"300 K": [0.041, 0.4, 3.2, 8.0], "600 K": [0.036, 0.35, 2.9, 7.7], "900 K": [0.032, 0.29, 2.5, 7.4]}, "b": {"300 K": [0.032, 0.31, 2.6, 5.7], "600 K": [0.028, 0.27, 2.3, 5.5], "900 K": [0.025, 0.23, 1.9, 5.4]}, "c": {"300 K": [0.2, 1.9, 18, 140], "600 K": [0.19, 1.8, 17, 140], "900 K": [0.19, 1.7, 16, 130]}}, "undoped_seebeck_coefficient_microvolt_per_K": {"600 K": -743, "900 K": -523}, "undoped_seebeck_coefficient_with_scattering_by_density_of_states_microvolt_per_K": {"600 K": -873, "900 K": -580}, "undoped_seebeck_coefficient_by_axis_microvolt_per_K": {"a": {"600 K": -811, "900 K": -568}, "b": {"600 K": -358, "900 K": -280}, "c": {"600 K": -804, "900 K": -556}}, "undoped_conductivity_over_relaxation_time_1e18_per_ohm_m_s": {"600 K": 0.00042, "900 K": 0.022}, "undoped_conductivity_over_relaxation_time_by_axis_1e18_per_ohm_m_s": {"a": {"600 K": 0.00017, "900 K": 0.0081}, "b": {"600 K": 0.00018, "900 K": 0.008}, "c": {"600 K": 0.00091, "900 K": 0.049}}, "undoped_carriers_of_each_sign_per_cm3": {"600 K": 4600000000000000.0, "900 K": 2.6e+17}, "fermi_level_above_the_conduction_band_bottom_eV": {"300 K": [-0.05, 0.02, 0.17, 0.49], "600 K": [-0.16, -0.03, 0.15, 0.48], "900 K": [-0.29, -0.11, 0.11, 0.47]}, "conductivity_mass_in_electron_masses": {"300 K": [0.31, 0.32, 0.36, 0.55], "600 K": [0.34, 0.34, 0.38, 0.57], "900 K": [0.37, 0.38, 0.41, 0.6]}, "seebeck_mass_in_electron_masses": {"300 K": [0.43, 0.43, 0.47, 1.2], "600 K": [0.46, 0.46, 0.51, 0.96], "900 K": [0.51, 0.52, 0.57, 0.84]}, "highest_power_factor_over_relaxation_time_1e10_W_per_m_K2_s": {"300 K": 6.5, "600 K": 17, "900 K": 29}, "doping_at_that_power_factor_per_cm3": {"300 K": 1e+21, "600 K": 8e+20, "900 K": 6e+20}, "seebeck_coefficient_at_that_power_factor_microvolt_per_K": {"300 K": -36, "600 K": -65, "900 K": -96}, "with_a_coefficient_of_at_least_100_microvolt_per_K": {"highest_power_factor_over_relaxation_time_1e10_W_per_m_K2_s": {"300 K": 3.8, "600 K": 12, "900 K": 29}, "doping_at_that_power_factor_per_cm3": {"300 K": 3e+19, "600 K": 2e+20, "900 K": 5e+20}, "seebeck_coefficient_at_that_power_factor_microvolt_per_K": {"300 K": -127, "600 K": -100, "900 K": -100}}, "gap_of_these_bands_eV": 1.04}, "ground_state": {"method": "r²SCAN+rVV10", "program": "dft", "energy_above_hull_meV_per_atom": 0, "magnetic_order": "none"}, "notes_on_the_results": {"notes": ["The undoped crystal's own electrons and holes change the coefficient by 10 μV/K or more up to 10¹⁸ per cm³ at 900 K, and the second set's often at heavier doping and lower temperature too. Those values hang on the gap, and on giving electrons and holes the same relaxation time. r²SCAN usually makes a gap too narrow. HSE06 gives these bands a gap of 1.41 eV.", "The bands have a gap of 1.04 eV, against a gap of 1.13 eV without spin–orbit coupling.", "Within 0.3 eV of their bottom, the conduction bands have minima at Γ (one valley).", "The undoped values hang on the gap, and the coefficient above all on the assumption that electrons and holes have the same relaxation time. At 600 K they hold only for a perfect crystal, since a real one's defects can outnumber so few carriers. At 600 K the coefficient can be tens of μV/K off, since the sums count no state over 18 kT from the Fermi level. At 300 K the gap is too wide for the sums to give them.", "The values without an axis are for grains of all orientations side by side. It can conduct under 5% as well along b as it does at best, so the coefficient there is of little use, and a few carriers of the other sign can set it.", "The highest power factor is sought among the dopings of 10¹⁷ to 10²¹ per cm³ that give the coefficient the carriers' own sign, and leave the Fermi level within 0.5 eV of the gap. At 300, 600 and 900 K its coefficient is under 100 μV/K in size, so the carriers' own conduction of heat would leave a poor thermoelectric."]}, "run_times": {"this_property": ["r²SCAN single point, 2 runs (8 atoms): 8 s (48 k-points) and 9 s (180 k-points) on 4 vCPUs (AMD EPYC).", "r²SCAN single point with band energies, 2 runs (8 atoms, 48 k-points): 8 s (bands at 8 k-points) and 9 s (bands at 70 k-points) on 4 vCPUs (AMD EPYC).", "r²SCAN+SOC single point with band energies, 4 runs (8 atoms, 48 k-points): from 9 s (bands at 39 k-points) to 27 s (bands at 157 k-points) on 16 vCPUs (AMD EPYC), summing to 61 s.", "BoltzTraP2, band interpolation and Boltzmann transport (8 atoms, 7 bands, 319 irreducible k-points): 9 s on 4 vCPUs (AMD EPYC).", "BoltzTraP2, band interpolation and search for valleys (8 atoms, 7 bands, 319 irreducible k-points): 6 s on 4 vCPUs (AMD EPYC).", "Together these used 20 vCPU-minutes."]}}